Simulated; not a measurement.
{"formula": "Ra2PdH6", "space_group": "Cmce", "property": "spin–orbit splittings at the band edges", "method": {"name": "r²SCAN with spin–orbit coupling", "program": "dft", "known_error": "In our tests on 11 semiconductors with no atom heavier than tellurium, r²SCAN's split-off energies were typically 5% under the measured ones (in Carrier and Wei, arXiv:cond-mat/0403409), while its gaps are usually too narrow, and its spin splittings have had only one test against measurement (Sakano et al., arXiv:1205.3005)."}, "notes": ["The bands, and so the gap, were made self-consistent with spin–orbit coupling, with no atom moved.", "The crystal has an inversion, which with time reversal keeps every level twofold, so no band's spins are split.", "Coordinates of k are in the reciprocal axes of the conventional cell.", "The remaining notes are on the crystal's structure and ground state.", "Nearly all the compounds of Ra from which the hull is built are copies of like elements' compounds, so a missing competing phase is likelier than usual.", "The gap in r²SCAN is typically 20 to 30% too narrow, by our tests."], "values": {"r²SCAN_gap_without_the_coupling_eV": 2.14, "r²SCAN_gap_with_the_coupling_eV": 2.12, "valence_top_at": "near k = (0.01, 0.58, 0)", "conduction_bottom_at": "near k = (1, 0, 0.43)", "valence_spin_splitting_meV": 0, "valence_spin_splitting_coefficient_α_eV_Å": 0, "conduction_spin_splitting_meV": 0, "conduction_spin_splitting_coefficient_α_eV_Å": 0}, "structure": {"cell": {"a": 15.059, "b": 6.15, "c": 6.154}, "sites": [["Ra", "8d", 0.3587, 0, 0], ["Pd", "4a", 0, 0, 0], ["H", "8d", 0.1099, 0, 0], ["H", "8e", 0.25, 0.2501, 0.25], ["H", "8f", 0, 0.1909, 0.1913]], "relaxed_in": "r²SCAN", "starting_structure": "a guess, made by putting other elements into another crystal's structure, with its cell estimated from like compounds, by learned potentials and a fit to DFT's volumes"}, "ground_state": {"method": "r²SCAN", "program": "dft", "energy_above_hull_meV_per_atom": 0, "magnetic_order": "none"}, "notes_on_the_results": {"notes": ["Without the coupling, neither edge is a threefold level that lies clear of the other bands, so no split-off energy is given."]}, "run_times": {"this_property": ["r²SCAN+SOC single point with band energies (18 atoms, 36 k-points, with a search for the band edges over many further k-points): 14 min on 16 vCPUs (Intel Xeon)."]}}